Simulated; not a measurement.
{"formula": "Mg2Au2Sn", "space_group": "P4/mbm", "property": "electric field gradients and quadrupole couplings", "method": {"name": "r²SCAN", "program": "dft", "known_error": "These runs use's own PAW data, which differ from the ground state's."}, "notes": ["The gradients are for atoms at rest. Vzz is the tensor's principal value of largest size. A coupling is the size of eQVzz/h, for the isotope's tabulated quadrupole moment Q (Stone, IAEA, INDC(NDS)-0833, 2021).", "Spin–orbit coupling is left out, which can move the gradients at and beside Au and Sn. In our tests it moved some heavy elements' by next to nothing, and Bi's in Bi₂Se₃ by over half."], "caution": "Some of these results are doubtful; see the notes after them.", "values": {"sites": {"Mg": {"Vzz_1e21_V_per_m2": 1.62, "asymmetry": 0.39, "isotope": "25Mg", "quadrupole_coupling_size_MHz": 7.8, "highest_NQR_line_MHz": 2.28}, "Au": {"Vzz_1e21_V_per_m2": -8.99, "asymmetry": 0.86, "Vzz_axis": "at right angles to c (towards a neighbouring Au)", "isotope": "197Au", "quadrupole_coupling_size_MHz": 119, "highest_NQR_line_MHz": 66.4}, "Sn": {"Vzz_1e21_V_per_m2": null}}}, "structure": {"cell": {"a": 7.747, "c": 3.249}, "sites": [["Mg", "4g", 0.1594, 0.6594, 0], ["Au", "4h", 0.3641, 0.8641, 0.5], ["Sn", "2b", 0, 0, 0.5]], "relaxed_in": "r²SCAN", "starting_structure": "a calculated one from the Alexandria database"}, "ground_state": {"method": "r²SCAN", "program": "dft", "energy_above_hull_meV_per_atom": 90, "magnetic_order": "none"}, "notes_on_the_results": {"notes": ["In 10²¹ V/m², Vzz comes out as +2.35 (asymmetry 0.00) at Sn. That isn't given as a value, since it changes much with the k-points.", "At Au, a coarser mesh of k-points changes the gradient by 8%.", "By Löwdin's projections in the DFT code, Au's d orbitals hold 9.79 electrons, and dxy + dx²−y² − (dxz + dyz)/2 − dz² is 0.00, with z along the axis of Vzz. These counts move charge from anions to cations, so they compare only between sites with like neighbours, and to about 0.03 electron. A positive imbalance makes Vzz more positive, but uneven p orbitals, which aren't counted, often outweigh it.", "The gradient at Au is less sure than the known error says. Those of linear gold(I) were 11 to 38% too small, and those of square-planar gold(III) up to 1.9 mm/s off, most of all where the measured one is near zero.", "At Mg, a coarser mesh of k-points may change the gradient by up to a quarter, or by 0.04 × 10²¹ V/m² where it is small.", "Where the asymmetry is near 1, Vzz's sign and axis say little."]}, "run_times": {"this_property": ["r²SCAN single point with electric field gradients (10 atoms, 2,106 k-points): 60 s on 4 vCPUs (Intel Xeon).", "r²SCAN single point with electric field gradients on a coarser k-mesh as a check (10 atoms, 980 k-points): 48 s on 4 vCPUs (Intel Xeon).", "r²SCAN single point (10 atoms, 450 k-points): 32 s on 4 vCPUs (Intel Xeon).", "Together these used 9.3 vCPU-minutes."]}}